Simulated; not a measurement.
{"material": "YSb on InAs(001)", "family": "semiconductors under one contact", "design": {"semiconductor": "InAs", "face": "(001)", "contact": "YSb"}, "name": "YSb on InAs(001)", "semiconductor": "InAs", "semiconductor_face": "(001)", "contact": "YSb", "contact_structure": "rock salt", "contact_space_group": "Fm-3m", "spin": "none, so any magnetic order is left out", "terminating_element": null, "segregated_element": null, "method": "Periodic cells of alternating semiconductor and contact, each with two interfaces and its own orientation of the contact, which takes the strain. The learned potential PET-MAD chose each cell's endings and arrangement. Our DFT code then relaxed all but the semiconductor's middle in r²SCAN (PAW, 480 eV). A barrier joins r²SCAN's Fermi level to the bulk's HSE06 band edges through the electrostatic potential in that middle, with spin–orbit coupling in the valence edge. It and the interface energy are means of the cell's two interfaces. The interface energy is against the bulk semiconductor and the strained contact, whose strain energy is the learned potential's, at the chemical potentials given, which are in the middle of any range that is left free, and against the pure element for any added atoms. That with no reservoir has each cell at the potentials that favour it least, of those that the two crystals allow. A relaxation has settled once its forces are under 0.12 eV/Å and the next step promises under 0.03 eV, or once they are under 0.35 eV/Å and two steps have gained under 0.03 eV.", "check_against_measurements": {"summary": "The calculated electron barriers were compared with 84 published values, for cleanly laid metals and a few silicides on 16 semiconductors, and their difference between two semiconductors under one contact was 0.42 eV off (root mean square), or 0.38 eV without two partly finished cases. Diamond, SiC, GaN and ZnO were then set aside, as their barriers had been 0.6 to 1.2 eV off in separate checks of changing the contact, and on the other eleven it was 0.30 eV off, against 0.58 eV for predicting none, with barriers that were 0.16 eV too low on average, and nearly 0.4 eV on ZnS, ZnTe and CdTe. The difference between two contacts on one III–V crystal was worse than predicting none, and so was that between two nitrides or other such compounds on Si or Ge. On Ge, counting a later comparison, six of the seven contacts that were calculated under 0.35 eV measure 0.49 to 0.60. The ordered alloys, InAs, GaSb, AlSb, AlP, BP, BAs, BeTe, CdSe, the polar faces of CdS, compound contacts on any of these but Si and Ge, hole barriers, interface energies and the effect of changing the face are unchecked.", "properties": {"electron barrier": {"bar": "missed, with an error in a change of 0.42 eV, against a bar of 0.40 and 1.50 for predicting no change, once two partly finished cases are counted", "least_change_taken_as_resolved": "0.45 eV"}}, "failed": {"a barrier's change between two contacts on one III–V crystal": "an error in a change of 0.22 eV, against a bar of 0.40 and 0.17 for predicting no change", "a barrier's change between two nitrides or other such compounds on Si or Ge": "an error in a change of 0.36 eV, against a bar of 0.40 and 0.26 for predicting no change"}}, "notes": ["arsenic's chemical potential is against its layers as r²SCAN relaxed them, which lie much further apart than in grey arsenic", "every interface is clean and at 0 K; the search lets the outer 3 to 4 Å of each crystal mix, which for a reactive metal can take up most or all of the contact, as that may be only 11 Å thick", "the search is short and can miss the lowest arrangement, and the barriers have no image lowering or band bending", "the k-mesh is shifted to leave out the zone's centre, so states at a band's very edge aren't sampled; a negative barrier means that the Fermi level lies in the band, and its size is rough", "VASP supplied the band edges' small steps from the k-mesh to the true extrema, and the spin–orbit shift"], "caution": "Some of these results are doubtful; see the notes after them.", "electron_barrier_eV": -0.49, "hole_barrier_eV": 0.74, "hse06_band_gap_eV": 0.25, "interface_energy_J_per_m2": -0.04, "interface_energy_with_no_reservoir_J_per_m2": 1.14, "values_are": "means over the cells", "cells_without_a_result": 0, "barrier_standard_error_eV": 0.1, "barrier_standard_error_is": "from the 0.14 eV by which such a contact's cells usually scatter", "chemical_potentials_against_the_elements_eV": {"In": -0.39, "As": -0.39, "Y": -1.42, "Sb": -1.42}, "cells": [{"contact_face": "(100)", "contact_strains_percent": [-1.6, -1.6], "area_angstrom2": 93.3, "formula": "As45In40Sb18Y26", "electron_barrier_eV": -0.47, "hole_barrier_eV": 0.72, "interface_energy_J_per_m2": -0.07, "rough_electron_barriers_at_the_semiconductors_upper_and_lower_faces_from_the_field_in_its_middle_eV": [-0.36, -0.58], "k_mesh": [4, 4, 1], "largest_force_eV_per_angstrom": 0.066, "relaxation_settled": true, "thickest_mixed_layer_angstrom": 2.9, "contact_atoms": 44, "contact_atoms_over_3.6_angstrom_from_the_semiconductors": 23, "structure_from_the_learned_potential": {"lattice_angstrom": [[4.319, 8.638, 0.0], [-8.638, 4.319, 0.0], [2.683, -3.647, 39.832]], "species": ["As", "As", "Y", "Y", "Y", "As", "Sb", "Sb", "Y", "Y", "As", "As", "In", "Y", "In", "In", "In", "In", "As", "As", "As", "As", "As", "In", "In", "In", "In", "In", "As", "As", "As", "As", "As", "In", "In", "In", "In", "In", "As", "As", "As", "As", "As", "In", "In", "In", "In", "In", "As", "As", "As", "As", "As", "In", "In", "In", "In", "In", "As", "As", "As", "As", "As", "In", "In", "In", "In", "In", "As", "As", "As", "As", "As", "In", "In", "In", "In", "In", "As", "As", "As", "As", "As", "In", "In", "In", "In", "In", "As", "Sb", "As", "Y", "As", "Y", "Y", "Y", "Y", "As", "As", "Y", "Y", "Y", "Y", "Y", "Sb", "Sb", "Sb", "Sb", "Sb", "Y", "Y", "Y", "Y", "Y", "Sb", "Sb", "Sb", "Sb", "Sb", "Y", "Y", "Y", "Y", "Y", "Sb", "Sb", "Sb", "Sb", "Sb"], "cartesian_positions_angstrom": [[2.992, 8.828, -14.878], [-0.563, 6.097, -14.902], [-3.509, 6.563, -14.834], [-7.057, 4.147, -14.946], [0.097, 9.255, -14.78], [-4.048, 3.613, -14.788], [-6.652, 7.194, -14.701], [-3.007, 9.719, -14.594], [-1.089, 3.114, -14.791], [2.425, 5.977, -14.743], [0.211, 7.124, -12.767], [-4.292, 6.734, -12.232], [-3.302, 10.46, -11.704], [-4.115, 4.039, -11.889], [-1.426, 2.015, -11.781], [2.474, 6.412, -11.309], [-7.016, 6.498, -11.492], [-1.896, 6.511, -11.114], [2.22, 8.708, -10.025], [-2.152, 8.8, -9.921], [-6.518, 4.081, -10.268], [-2.087, 4.137, -9.897], [2.054, 4.256, -9.859], [0.063, 8.76, -8.445], [-4.336, 8.581, -8.418], [4.342, 8.57, -8.438], [-4.381, 4.298, -8.424], [0.009, 4.332, -8.241], [0.006, 10.832, -6.859], [-4.33, 6.443, -6.899], [-4.316, 10.755, -6.895], [0.019, 2.09, -6.882], [-0.012, 6.575, -6.898], [2.16, 6.478, -5.344], [-2.16, 2.16, -5.344], [-2.16, 6.478, -5.344], [-2.16, 10.797, -5.344], [-6.478, 6.478, -5.344], [2.16, 8.638, -3.818], [-2.16, 4.319, -3.818], [-2.16, 8.638, -3.818], [-6.478, 4.319, -3.818], [2.16, 4.319, -3.818], [-4.319, 8.638, -2.29], [0.0, 0.0, -2.29], [0.0, 4.319, -2.29], [0.0, 8.638, -2.29], [-4.319, 4.319, -2.29], [-4.319, 10.797, -0.764], [0.0, 2.16, -0.764], [0.0, 6.478, -0.764], [-4.319, 2.16, -0.764], [-4.319, 6.478, -0.764], [-2.16, 6.478, 0.764], [-2.16, 10.797, 0.764], [-6.478, 6.478, 0.764], [2.16, 6.478, 0.764], [-2.16, 2.16, 0.764], [-2.16, 8.638, 2.29], [-6.478, 4.319, 2.29], [2.16, 4.319, 2.29], [2.16, 8.638, 2.29], [-2.16, 4.319, 2.29], [0.0, 4.319, 3.818], [0.0, 8.638, 3.818], [-4.319, 4.319, 3.818], [-4.319, 8.638, 3.818], [4.319, 8.638, 3.818], [0.0, 6.478, 5.344], [-4.319, 2.16, 5.344], [-4.319, 6.478, 5.344], [-4.319, 10.797, 5.344], [0.0, 2.16, 5.344], [-6.47, 6.409, 6.896], [2.185, 6.436, 6.869], [-2.183, 2.144, 6.796], [-2.15, 6.498, 6.807], [-2.183, 10.89, 6.925], [-2.258, 4.32, 8.289], [-2.155, 8.646, 8.327], [2.221, 8.662, 8.336], [-6.358, 8.58, 8.429], [-6.583, 4.361, 8.722], [-0.047, 3.856, 9.615], [0.04, 8.706, 9.791], [-4.156, 7.95, 9.891], [-4.258, 4.922, 9.926], [-0.268, 0.92, 10.014], [0.588, 6.084, 10.951], [-3.871, 3.438, 12.469], [-3.049, 9.511, 12.627], [-0.669, 3.066, 12.758], [3.092, 8.66, 12.651], [2.702, 5.584, 12.795], [-6.976, 3.946, 12.759], [-3.601, 6.604, 12.828], [-0.063, 8.914, 12.797], [-6.478, 6.936, 12.86], [-0.672, 6.046, 13.036], [-6.479, 6.951, 15.728], [-0.408, 6.086, 15.831], [-3.031, 9.531, 15.66], [3.047, 8.692, 15.632], [-3.888, 3.512, 15.724], [2.6, 5.677, 15.828], [0.013, 9.133, 15.791], [-6.904, 3.91, 15.781], [-0.876, 3.063, 15.796], [-3.448, 6.518, 15.854], [2.606, 5.649, 18.912], [0.009, 9.108, 18.865], [-6.918, 3.92, 18.892], [-0.863, 3.047, 18.879], [-3.453, 6.519, 18.935], [3.024, 8.671, 18.866], [-3.891, 3.497, 18.869], [-6.475, 6.946, 18.895], [-0.423, 6.082, 18.942], [-3.012, 9.537, 18.856], [3.02, 8.664, 22.083], [-3.894, 3.495, 22.005], [-6.458, 6.954, 22.025], [-0.422, 6.071, 22.047], [-3.026, 9.533, 22.037], [-0.864, 3.054, 21.955], [-3.439, 6.507, 22.032], [2.593, 5.644, 22.005], [0.004, 9.099, 21.925], [-6.928, 3.932, 21.989]]}, "structure_relaxed_in_r2scan": {"lattice_angstrom": [[4.319, 8.638, 0.0], [-8.638, 4.319, 0.0], [2.682, -3.685, 39.844]], "species": ["As", "As", "Y", "Y", "Y", "As", "Sb", "Sb", "Y", "Y", "As", "As", "In", "Y", "In", "In", "In", "In", "As", "As", "As", "As", "As", "In", "In", "In", "In", "In", "As", "As", "As", "As", "As", "In", "In", "In", "In", "In", "As", "As", "As", "As", "As", "In", "In", "In", "In", "In", "As", "As", "As", "As", "As", "In", "In", "In", "In", "In", "As", "As", "As", "As", "As", "In", "In", "In", "In", "In", "As", "As", "As", "As", "As", "In", "In", "In", "In", "In", "As", "As", "As", "As", "As", "In", "In", "In", "In", "In", "As", "Sb", "As", "Y", "As", "Y", "Y", "Y", "Y", "As", "As", "Y", "Y", "Y", "Y", "Y", "Sb", "Sb", "Sb", "Sb", "Sb", "Y", "Y", "Y", "Y", "Y", "Sb", "Sb", "Sb", "Sb", "Sb", "Y", "Y", "Y", "Y", "Y", "Sb", "Sb", "Sb", "Sb", "Sb"], "cartesian_positions_angstrom": [[3.001, 8.865, -14.867], [-0.543, 6.14, -14.867], [-3.526, 6.627, -14.807], [-7.042, 4.218, -14.914], [0.11, 9.285, -14.76], [-4.049, 3.66, -14.813], [-6.643, 7.243, -14.713], [-2.995, 9.78, -14.564], [-1.096, 3.148, -14.791], [2.448, 6.016, -14.757], [0.178, 7.14, -12.729], [-4.313, 6.725, -12.195], [-3.335, 10.426, -11.697], [-4.098, 4.025, -11.926], [-1.489, 2.013, -11.805], [2.441, 6.393, -11.286], [-7.152, 6.463, -11.496], [-1.938, 6.497, -11.087], [2.225, 8.708, -10.018], [-2.136, 8.79, -9.886], [-6.497, 4.055, -10.252], [-2.077, 4.13, -9.86], [2.071, 4.219, -9.854], [0.083, 8.761, -8.443], [-4.333, 8.568, -8.419], [4.359, 8.563, -8.466], [-4.369, 4.29, -8.452], [0.03, 4.334, -8.249], [0.007, 10.838, -6.846], [-4.333, 6.428, -6.887], [-4.313, 10.754, -6.885], [0.015, 2.085, -6.873], [-0.008, 6.574, -6.881], [2.16, 6.478, -5.344], [-2.16, 2.16, -5.344], [-2.16, 6.478, -5.344], [-2.16, 10.797, -5.344], [-6.478, 6.478, -5.344], [2.16, 8.638, -3.818], [-2.16, 4.319, -3.818], [-2.16, 8.638, -3.818], [-6.478, 4.319, -3.818], [2.16, 4.319, -3.818], [-4.319, 8.638, -2.29], [0.0, 0.0, -2.29], [0.0, 4.319, -2.29], [0.0, 8.638, -2.29], [-4.319, 4.319, -2.29], [-4.319, 10.797, -0.764], [0.0, 2.16, -0.764], [0.0, 6.478, -0.764], [-4.319, 2.16, -0.764], [-4.319, 6.478, -0.764], [-2.16, 6.478, 0.764], [-2.16, 10.797, 0.764], [-6.478, 6.478, 0.764], [2.16, 6.478, 0.764], [-2.16, 2.16, 0.764], [-2.16, 8.638, 2.29], [-6.478, 4.319, 2.29], [2.16, 4.319, 2.29], [2.16, 8.638, 2.29], [-2.16, 4.319, 2.29], [0.0, 4.319, 3.818], [0.0, 8.638, 3.818], [-4.319, 4.319, 3.818], [-4.319, 8.638, 3.818], [4.319, 8.638, 3.818], [0.0, 6.478, 5.344], [-4.319, 2.16, 5.344], [-4.319, 6.478, 5.344], [-4.319, 10.797, 5.344], [0.0, 2.16, 5.344], [-6.469, 6.392, 6.91], [2.188, 6.432, 6.883], [-2.187, 2.127, 6.818], [-2.15, 6.499, 6.83], [-2.184, 10.88, 6.944], [-2.264, 4.312, 8.281], [-2.171, 8.643, 8.334], [2.203, 8.639, 8.339], [-6.355, 8.571, 8.409], [-6.586, 4.348, 8.713], [-0.043, 3.846, 9.613], [0.018, 8.745, 9.818], [-4.183, 7.97, 9.93], [-4.254, 4.916, 9.947], [-0.288, 0.899, 10.052], [0.57, 6.095, 10.916], [-3.854, 3.464, 12.488], [-3.055, 9.512, 12.629], [-0.66, 3.08, 12.754], [3.088, 8.656, 12.654], [2.664, 5.593, 12.797], [-6.971, 3.926, 12.747], [-3.592, 6.615, 12.837], [-0.069, 8.94, 12.812], [-6.47, 6.931, 12.829], [-0.636, 6.064, 13.024], [-6.469, 6.951, 15.747], [-0.401, 6.09, 15.833], [-3.024, 9.531, 15.722], [3.048, 8.695, 15.684], [-3.881, 3.507, 15.735], [2.608, 5.668, 15.821], [0.018, 9.136, 15.811], [-6.903, 3.91, 15.759], [-0.866, 3.066, 15.796], [-3.443, 6.517, 15.851], [2.607, 5.653, 18.913], [0.012, 9.116, 18.891], [-6.913, 3.924, 18.887], [-0.858, 3.049, 18.885], [-3.451, 6.527, 18.927], [3.029, 8.672, 18.871], [-3.884, 3.504, 18.874], [-6.47, 6.946, 18.898], [-0.416, 6.087, 18.95], [-3.008, 9.544, 18.876], [3.028, 8.674, 22.056], [-3.886, 3.504, 22.005], [-6.451, 6.958, 22.031], [-0.413, 6.077, 22.044], [-3.018, 9.544, 22.045], [-0.852, 3.064, 21.984], [-3.433, 6.514, 22.038], [2.598, 5.646, 22.029], [0.008, 9.107, 21.964], [-6.925, 3.937, 21.996]]}}, {"contact_face": "(100)", "contact_strains_percent": [-1.6, -1.6], "area_angstrom2": 37.3, "formula": "As16In16Sb8Y12", "electron_barrier_eV": -0.52, "hole_barrier_eV": 0.77, "interface_energy_J_per_m2": -0.01, "k_mesh": [4, 4, 1], "largest_force_eV_per_angstrom": 0.014, "relaxation_settled": true, "thickest_mixed_layer_angstrom": 2.8, "contact_atoms": 20, "contact_atoms_over_3.6_angstrom_from_the_semiconductors": 12, "structure_from_the_learned_potential": {"lattice_angstrom": [[4.319, 4.319, 0.0], [-4.319, 4.319, 0.0], [-2.143, 2.138, 40.242]], "species": ["As", "Y", "Y", "Sb", "Y", "In", "In", "As", "As", "In", "In", "As", "As", "In", "In", "As", "As", "In", "In", "As", "As", "In", "In", "As", "As", "In", "In", "As", "As", "In", "In", "As", "As", "In", "In", "Y", "Sb", "Y", "Y", "As", "Y", "Y", "Sb", "Sb", "Y", "Y", "Sb", "Sb", "Y", "Y", "Sb", "Sb"], "cartesian_positions_angstrom": [[-0.016, 0.024, -14.766], [2.146, 2.171, -14.782], [2.141, 6.481, -14.777], [-0.021, 4.298, -14.563], [-0.005, 0.331, -11.93], [-1.54, 6.232, -11.644], [1.531, 6.235, -11.625], [-2.172, 4.149, -10.004], [2.169, 4.146, -10.005], [-0.002, 4.311, -8.427], [-0.003, 0.038, -8.372], [0.001, 2.182, -6.863], [0.001, 6.476, -6.911], [-2.16, 2.16, -5.344], [2.16, 2.16, -5.344], [-2.16, 4.319, -3.818], [2.16, 4.319, -3.818], [4.319, 4.319, -2.29], [0.0, 4.319, -2.29], [0.0, 2.16, -0.764], [0.0, 6.478, -0.764], [-2.16, 2.16, 0.764], [2.16, 2.16, 0.764], [-2.16, 4.319, 2.29], [2.16, 4.319, 2.29], [4.319, 4.319, 3.818], [0.0, 4.319, 3.818], [0.0, 2.16, 5.344], [0.0, 6.478, 5.344], [2.15, 6.487, 6.88], [-2.144, 6.478, 6.843], [1.995, 4.319, 8.459], [-2.332, 4.326, 8.469], [-0.229, 3.711, 10.078], [-0.242, 0.638, 10.096], [-1.822, 6.491, 10.387], [2.128, 6.47, 13.02], [-0.002, 4.306, 13.233], [-4.317, 4.318, 13.236], [-2.147, 6.473, 13.222], [-2.16, 6.467, 16.119], [2.147, 6.468, 16.191], [-0.011, 4.302, 16.269], [-0.012, 8.634, 16.272], [-0.008, 8.622, 19.35], [-0.007, 4.302, 19.347], [2.15, 6.464, 19.37], [-2.167, 6.462, 19.33], [-2.164, 6.456, 22.502], [2.156, 6.467, 22.574], [-0.0, 4.301, 22.428], [-0.012, 8.619, 22.432]]}, "structure_relaxed_in_r2scan": {"lattice_angstrom": [[4.319, 4.319, 0.0], [-4.319, 4.319, 0.0], [-2.156, 2.122, 40.283]], "species": ["As", "Y", "Y", "Sb", "Y", "In", "In", "As", "As", "In", "In", "As", "As", "In", "In", "As", "As", "In", "In", "As", "As", "In", "In", "As", "As", "In", "In", "As", "As", "In", "In", "As", "As", "In", "In", "Y", "Sb", "Y", "Y", "As", "Y", "Y", "Sb", "Sb", "Y", "Y", "Sb", "Sb", "Y", "Y", "Sb", "Sb"], "cartesian_positions_angstrom": [[-0.003, 0.042, -14.744], [2.154, 2.195, -14.732], [2.158, 6.514, -14.731], [-0.003, 4.344, -14.576], [-0.003, 0.335, -11.921], [-1.523, 6.192, -11.581], [1.519, 6.192, -11.581], [-2.179, 4.131, -9.941], [2.176, 4.132, -9.941], [-0.001, 4.338, -8.418], [-0.001, 0.075, -8.341], [-0.0, 2.22, -6.833], [-0.0, 6.492, -6.887], [-2.16, 2.16, -5.344], [2.16, 2.16, -5.344], [-2.16, 4.319, -3.818], [2.16, 4.319, -3.818], [4.319, 4.319, -2.29], [0.0, 4.319, -2.29], [0.0, 2.16, -0.764], [0.0, 6.478, -0.764], [-2.16, 2.16, 0.764], [2.16, 2.16, 0.764], [-2.16, 4.319, 2.29], [2.16, 4.319, 2.29], [4.319, 4.319, 3.818], [0.0, 4.319, 3.818], [0.0, 2.16, 5.344], [0.0, 6.478, 5.344], [2.152, 6.477, 6.878], [-2.138, 6.476, 6.851], [1.938, 4.311, 8.431], [-2.382, 4.322, 8.431], [-0.315, 3.679, 10.068], [-0.317, 0.636, 10.071], [-1.852, 6.476, 10.405], [2.153, 6.473, 13.06], [0.005, 4.315, 13.216], [-4.313, 4.312, 13.217], [-2.147, 6.473, 13.228], [-2.152, 6.473, 16.2], [2.163, 6.473, 16.239], [0.004, 4.311, 16.274], [0.003, 8.634, 16.274], [0.002, 8.632, 19.383], [0.001, 4.314, 19.382], [2.161, 6.473, 19.392], [-2.158, 6.473, 19.373], [-2.159, 6.474, 22.526], [2.16, 6.478, 22.564], [0.003, 4.315, 22.492], [-0.001, 8.634, 22.492]]}}], "notes_on_the_results": {"notes": ["in cell 1 the two interfaces together are rich in the semiconductor's anions, as the search could choose among a face's endings and add atoms; a real contact with fewer to draw on could have another barrier", "at electron barriers under 0.11 eV the Fermi level is inside r²SCAN's own conduction band, whose electrons may hold the barrier up", "in all of its cells the two crystals have mixed, so the interface isn't abrupt: the barrier there is that of the mixed layer found, and not of the contact's own crystal and face, and the interface energy includes the heat of that reaction, as far as this thin cell and short search let it go", "the search could add or remove atoms at the chemical potentials given, as if from a reservoir, and the interface energy includes what that gained; had the two crystals been their only source, with pure elements left over, the same cells would give 1.14 J/m², or less if those elements reacted in turn"]}, "run_times": ["structure search with the learned potential PET-MAD, 2 runs (52 to 129 atoms): 320 to 607 s each on 16 vCPUs (AMD EPYC).", "r²SCAN relaxation in our DFT code, 2 runs (52 to 129 atoms): 59 to 124 s each on 16 vCPUs (AMD EPYC).", "r²SCAN single point in our DFT code (129 atoms): 362 s on 60 vCPUs (AMD EPYC).", "r²SCAN single point in our DFT code (52 atoms): 38 s on 16 vCPUs (AMD EPYC)."]}